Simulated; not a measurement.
{"title": "HF splitting its H–F bond, from starts over ZnF and S, on bare zinc-blende ZnS(110) (after 1 HF)", "sort": "a cation's further halogenation", "process": "chemical etching, by neutral molecules or atoms in a vacuum, with no ions, light or solvent", "equation": "*ZnF + HF(g) → *ZnF–F + H (on 1 S)", "notation": "A star marks an atom that is bound to the rest of the solid, a dot a dangling bond, and (g) one molecule or atom in the gas. A cation is written with every halogen that touches it, shared ones included, and without its other anions, so that isn't its valence.", "surface": "bare zinc-blende ZnS(110). The surface had already been through *Zn + *S + HF(g) → *Zn–F + *S–H. Each earlier step gave the lowest such product that a search found, whatever its barrier.", "molecules": ["HF, hydrogen fluoride"], "series": [{"series": "A molecule parts over two of the surface's atoms (the etchant: HF; the proton's relay: none; the surface: bare zinc-blende ZnS(110); the atoms to which its halves are drawn: Zn and S; the earlier steps' gas: HF)", "what_changes": "the number of earlier steps on that atom", "here": "1"}, {"series": "A molecule parts over two of the surface's atoms (the etchant: HX; the proton's relay: none; the surface: bare zinc-blende ZnS(110); the earlier steps: 1 × HX on one Zn; the atoms to which its halves are drawn: Zn and S)", "what_changes": "the halogen X", "here": "F"}], "method": {"slab": "The slab was cut from the bulk crystal, with 5 atomic layers and a bare, relaxed back. The lowest 2 are held. For this record DFT relaxed all but the 24 held atoms of the slab's 62 (Zn₃₀HS₃₀F), in a periodic cell of 11.39 by 10.74 Å at 90° (1.22 nm²) that is 25 Å high.", "dft": "Plane-wave PAW DFT, with a cutoff of 570 eV (around which the plane waves fade out), a 2×2 mesh of k-points shifted from Γ by 0.5 and 0.5 of a step, Gaussian smearing of 0.01 eV and a dipole correction. Each gas is one molecule in a box, at the same cutoff. Structures were converged on r²SCAN+rVV10's own forces, to 0.03 eV/Å unless a doubt says otherwise, by our optimiser, in which a learned potential only chooses the next point. Each energy is then a single point with a search for lower electronic states, magnetic ones included. The values in HSE06-D3(BJ), rev-vdW-DF2, RPBE and ωB97M-V are such single points on r²SCAN+rVV10's structures, and not those methods' own minima or saddles. RPBE has no dispersion term, so can put a state that dispersion binds, as it does a large adsorbed molecule, far too high.", "search": "Paths were searched with the potential PET-MAD (PET-MAD-S 1.6, learned from r²SCAN without spin), with D3(BJ) added. From 4 choices of reacting atoms it relaxed 98 poses with the bonds half made, tried to climb from 16 of them to saddles, and drove the bonds from 10 other starts, and found 14 paths, repeats included. The choices were of these sorts: over two bonded atoms; over two atoms that aren't bonded. 4 of the lowest paths were then tried in DFT. The record gives one that runs downhill from the gas if there is one, and otherwise the lowest, preferring those without side reactions. Each saddle has a negative curvature in DFT, and was followed down on both sides. A lower path, or another reaction altogether, may exist. Any barrier between the gas and the path's start wasn't searched for in DFT. Beside those counts, a second search from 35 new starts, with another learned potential, offered DFT two further paths.", "zero_point_terms": "They are harmonic, from the vibrations of 10 atoms at and around the reacting bonds, with all the others held.", "warnings": "The optimiser's points go through the program's interface for dynamics, which can warn of a trajectory's energy whenever the search jumps to an unrelated structure. A real change of electronic state at a given structure shows against its single point, and is then listed as a doubt."}, "known_errors": ["This sort of step hasn't been checked against measurements. Where 17 saddles from the same search were set against experiments, mostly for small molecules on silicon and metals, r²SCAN+rVV10's energy from the gas was off by 0.38 eV on average (70% of their mean size), and too low in 16.", "In a random 44 steps with a whole barrier, a harder search from another seed moved that by a mean 0.04 eV (3%), and lowered no highest saddle by over 0.05 eV, but in two it found only a barrier 0.3 or 0.5 eV (5 or 48%) higher. Of eight with a partial or stray path, it lowered one by 1.05 eV (75% of those barriers' mean). Of 11 with no barrier, it gave a saddle in one. ", "Energies are electronic ones, extrapolated to no smearing, with no zero-point, thermal or entropy terms and no spin–orbit coupling. They hold for this slab and coverage, and the slab's size wasn't varied for this case.", "A surface that earlier steps prepared may not be in its lowest form. "], "doubts": ["Some of these results are doubtful; see the notes after them."], "reacting_bonds": {"mechanism_searched": "The molecule's F goes to Zn. Its H is drawn towards S, but may end elsewhere.", "site_and_mechanism": "over two bonded atoms", "bonds_to_form": ["Zn49–F63"], "bonds_to_break": ["F63–H64"], "pairs_that_the_search_drew_together": ["S60–H64"], "bonds_free_to_break_or_stay": ["Zn49–S60"]}, "outcome": "Two saddles were found on the path. In the adsorbed complex H64 is shared between the acid's own F63 and the surface's F61, at 1.14 and 1.15 Å, and F63 is also bonded to Zn51. That counts as adsorption, by a strong hydrogen bond.", "values": [{"quantity": "barrier, for a later part of the step", "definition": "The energy of saddle 1 less that of the adsorbed complex. It's the path's largest rise from a minimum to a later saddle. The path itself starts 1.06 eV above the latter, and no barrier between those two was calculated. Each method takes its own largest such value, among the sound states that it calculated, so in HSE06-D3(BJ), rev-vdW-DF2, RPBE and ωB97M-V it's from the adsorbed complex to saddle 2.", "eV": {"r²SCAN+rVV10": 1.41, "HSE06-D3(BJ)": 1.41, "rev-vdW-DF2": 1.38, "RPBE": 1.35, "ωB97M-V": 1.35}, "agreement": "The slab's 4 methods with dispersion span 0.06 eV, or 4% of r²SCAN+rVV10's value.", "zero_point_term_to_add_eV": {"r²SCAN+rVV10": 0.01}}, {"quantity": "saddle's energy from the gas, for a later part of the step", "definition": "The energy of saddle 1 less that of the reactants apart. It's negative where the saddle lies below the gas's level. Each method takes its own largest such value, among the sound states that it calculated, so in HSE06-D3(BJ), rev-vdW-DF2, RPBE and ωB97M-V it's from the reactants apart to saddle 2.", "eV": {"r²SCAN+rVV10": -0.12, "HSE06-D3(BJ)": 0.0, "rev-vdW-DF2": 0.06, "RPBE": 0.43, "ωB97M-V": -0.08}, "agreement": "The slab's 4 methods with dispersion disagree on the sign, and span 0.18 eV, or 150% of r²SCAN+rVV10's value. RPBE, without dispersion, has the opposite sign to r²SCAN+rVV10.", "zero_point_term_to_add_eV": {"r²SCAN+rVV10": 0.05}}, {"quantity": "reverse barrier, for a part of the step", "definition": "The energy of saddle 1 less that of the path's end. It's the largest such rise on the way back from the path's end. Each method takes its own largest such value, among the sound states that it calculated, so in HSE06-D3(BJ), rev-vdW-DF2, RPBE and ωB97M-V it's from the path's end to saddle 2.", "eV": {"r²SCAN+rVV10": 0.29, "HSE06-D3(BJ)": 0.2, "rev-vdW-DF2": 0.27, "RPBE": 0.24, "ωB97M-V": 0.23}, "agreement": "The slab's 4 methods with dispersion span 0.09 eV, or 31% of r²SCAN+rVV10's value.", "zero_point_term_to_add_eV": {"r²SCAN+rVV10": 0.05}}, {"quantity": "largest rise", "definition": "Each method's own largest rise from one state to a later one, between the reactants and the products, among the states that it calculated. In r²SCAN+rVV10 it's from the adsorbed complex to saddle 1.", "eV": {"r²SCAN+rVV10": 1.41, "HSE06-D3(BJ)": 1.41, "rev-vdW-DF2": 1.38, "RPBE": 1.35, "ωB97M-V": 1.35}, "agreement": "The slab's 4 methods with dispersion span 0.06 eV, or 4% of r²SCAN+rVV10's value.", "zero_point_term_to_add_eV": {"r²SCAN+rVV10": 0.01}}, {"quantity": "adsorption energy", "definition": "The energy of the adsorbed complex less that of the reactants apart. It's negative where the gas binds, before it reacts. Only places near the reacting sites were searched.", "eV": {"r²SCAN+rVV10": -1.52, "HSE06-D3(BJ)": -1.41, "rev-vdW-DF2": -1.32, "RPBE": -0.92, "ωB97M-V": -1.43}, "agreement": "The slab's 4 methods with dispersion agree on the sign, and span 0.20 eV, or 13% of r²SCAN+rVV10's value. RPBE, without dispersion, has the same sign as r²SCAN+rVV10.", "zero_point_term_to_add_eV": {"r²SCAN+rVV10": 0.04}}, {"quantity": "reaction energy", "definition": "The energy of the path's end less that of the reactants apart. It's negative where the step releases energy. The product is the minimum in which this path ends, and may not be the lowest.", "eV": {"r²SCAN+rVV10": -0.41, "HSE06-D3(BJ)": -0.2, "rev-vdW-DF2": -0.21, "RPBE": 0.19, "ωB97M-V": -0.31}, "agreement": "The slab's 4 methods with dispersion agree on the sign, and span 0.21 eV, or 51% of r²SCAN+rVV10's value. RPBE, without dispersion, has the opposite sign to r²SCAN+rVV10.", "zero_point_term_to_add_eV": {"r²SCAN+rVV10": 0.01}}], "notes": ["A separate search over sites and conformers found no product of this equation alone that lies more than 0.05 eV below this path's."], "states": {"about": "All of these are r²SCAN+rVV10's, unless a key names another method. An atom's number is its place in the cell, and a bonded neighbour is any atom within about 1.3 times the sum of the covalent radii, which at a saddle can be a mere contact. Energies count from the surface before the step, with any arriving gas far away. An imaginary wavenumber is from DFT's curvature along a direction that the optimiser's model gave, so its size is a lower limit. Stiff vibrations are the harmonic ones above 1300 cm⁻¹, of the atoms around the reacting bonds alone. A slab's gap and edges are those of the whole thin slab at its k-points, surface states and underside included, so they aren't the material's own. Those points omit Γ, so they can overstate even the slab's gap, and serve only to compare states. Where a molecule has no bound empty level, its LUMO is a state of its box. The dipole is the whole cell's, and is positive where its positive end is on top.", "in_order": [{"state": "the surface before the step", "is": "a minimum", "lengths_Å": {"Zn49–S60": 2.26}, "stiff_vibrations_per_cm": [2664], "bonded_neighbours_Å": {"Zn49": "F61 1.79, S60 2.26, S43 2.35, S56 2.58", "S60": "Zn53 2.23, Zn49 2.26, Zn37 2.29"}, "bader_charges_e": {"Zn49": 1.12, "S60": -0.9}, "gap_eV": {"r²SCAN+rVV10": 3.58, "HSE06-D3(BJ)": 4.3}, "band_edges_from_the_vacuum_eV": {"r²SCAN+rVV10": {"highest_filled": -6.79, "lowest_empty": -3.22}, "HSE06-D3(BJ)": {"highest_filled": -7.27, "lowest_empty": -2.97}}, "dipole_e_Å": -0.22}, {"state": "the arriving gas", "is": "a molecule of HF", "lengths_Å": {"F63–H64": 0.92}, "stiff_vibrations_per_cm": [4095], "bonded_neighbours_Å": {"F63": "H64 0.92", "H64": "F63 0.92"}, "bader_charges_e": {"F63": -0.72, "H64": 0.72}, "homo_lumo_gap_eV": {"r²SCAN+rVV10": 9.73, "HSE06-D3(BJ)": 10.74}}, {"state": "the adsorbed complex", "is": "a minimum off the path, the lowest that was found with the gas whole or only sharing its H, which may lie at another site", "energy_eV": -1.52, "lengths_Å": {"F63–H64": 1.14, "F63–Zn51": 1.96, "H64–F61": 1.15}, "stiff_vibrations_per_cm": [1301, 1359, 2673], "bonded_neighbours_Å": {"Zn51": "F63 1.96, S58 2.26, S45 2.30, S56 2.41", "F61": "H64 1.15, Zn49 1.96", "F63": "H64 1.14, Zn51 1.96", "H64": "F63 1.14, F61 1.15"}, "bader_charges_e": {"Zn51": 1.08, "F61": -0.76, "F63": -0.76, "H64": 0.73, "sum over the atoms from the gas": -0.03}, "gap_eV": {"r²SCAN+rVV10": 3.63, "HSE06-D3(BJ)": 4.33}, "dipole_e_Å": -0.07, "other_bonds_since_the_reactants": "Zn51–F63 and F61–H64 formed"}, {"state": "the path's start", "is": "a minimum", "energy_eV": -0.46, "lengths_Å": {"Zn49–F63": 4.06, "F63–H64": 0.97, "S60–H64": 2.07, "Zn49–S60": 2.39}, "other_bonds_since_the_reactants": "Zn50–F63 and Zn51–F61 formed"}, {"state": "saddle 1", "is": "a saddle", "energy_eV": -0.12, "lengths_Å": {"Zn49–F63": 2.76, "F63–H64": 0.94, "S60–H64": 2.16, "Zn49–S60": 2.4}, "angles_deg": {"H64–F63–Zn49": 76, "S60–Zn49–F63": 70}, "imaginary_wavenumber_per_cm": 41, "stiff_vibrations_per_cm": [2681, 3562], "bonded_neighbours_Å": {"Zn49": "F61 2.03, S43 2.33, S56 2.36, S60 2.40", "S60": "Zn53 2.28, Zn37 2.33, Zn49 2.40", "F63": "H64 0.94", "H64": "F63 0.94"}, "bader_charges_e": {"Zn49": 1.13, "S60": -0.97, "F63": -0.76, "H64": 0.7, "sum over the atoms from the gas": -0.05}, "gap_eV": {"r²SCAN+rVV10": 3.51, "HSE06-D3(BJ)": 4.22}, "dipole_e_Å": -0.06, "other_bonds_since_the_reactants": "Zn51–F61 formed"}, {"state": "intermediate 1", "is": "a minimum", "energy_eV": -0.16, "lengths_Å": {"Zn49–F63": 2.18, "F63–H64": 0.95, "S60–H64": 2.24, "Zn49–S60": 2.51}, "other_bonds_since_the_reactants": "Zn51–F61 formed"}, {"state": "saddle 2", "is": "a saddle", "energy_eV": -0.14, "lengths_Å": {"Zn49–F63": 2.07, "F63–H64": 0.98, "S60–H64": 1.97, "Zn49–S60": 2.85}, "angles_deg": {"H64–F63–Zn49": 90, "S60–Zn49–F63": 69}, "imaginary_wavenumber_per_cm": 64, "stiff_vibrations_per_cm": [2679, 2949], "bonded_neighbours_Å": {"Zn49": "F61 2.02, F63 2.07, S43 2.28, S56 2.34", "S60": "Zn53 2.23, Zn37 2.29", "F63": "H64 0.98, Zn49 2.07", "H64": "F63 0.98"}, "bader_charges_e": {"Zn49": 1.19, "S60": -1.02, "F63": -0.74, "H64": 0.69, "sum over the atoms from the gas": -0.05}, "gap_eV": {"r²SCAN+rVV10": 3.43, "HSE06-D3(BJ)": 4.13}, "dipole_e_Å": 0.06, "other_bonds_since_the_reactants": "Zn51–F61 formed"}, {"state": "the path's end", "is": "a minimum", "energy_eV": -0.41, "lengths_Å": {"Zn49–F63": 1.82, "F63–H64": 1.62, "S60–H64": 1.39, "Zn49–S60": 3.96}, "stiff_vibrations_per_cm": [2119, 2675], "bonded_neighbours_Å": {"Zn49": "F63 1.82, F61 1.92, S43 2.36, S56 2.48", "S60": "H64 1.39, Zn53 2.26, Zn37 2.31", "F63": "Zn49 1.82", "H64": "S60 1.39"}, "bader_charges_e": {"Zn49": 1.27, "S60": -0.63, "F63": -0.74, "H64": 0.24, "sum over the atoms from the gas": -0.5}, "gap_eV": {"r²SCAN+rVV10": 3.61, "HSE06-D3(BJ)": 4.32}, "dipole_e_Å": -0.16, "other_bonds_since_the_reactants": "Zn51–F61 formed"}]}, "structures": {"about": "Positions in Å of the reacting groups and the atoms that hold them, with the vacuum along +z. The minima and saddles are r²SCAN+rVV10's. The slab is periodic in its plane, so two bonded atoms may be printed a cell apart.", "the path's start": "Zn37 1.94 8.18 11.89; S43 3.82 12.12 11.84; Zn49 4.09 10.70 13.63; Zn50 3.72 15.93 13.47; Zn53 -0.01 10.38 13.45; S56 5.72 9.00 13.47; S60 2.07 9.46 13.87; F61 5.73 11.54 14.49; F63 3.34 6.92 14.94; H64 2.83 7.70 14.67", "saddle 1": "Zn37 1.93 8.19 11.96; S43 3.83 12.11 11.85; Zn49 4.08 10.73 13.70; Zn50 3.78 15.73 13.29; Zn53 -0.05 10.44 13.44; S56 5.70 9.03 13.46; S60 2.00 9.53 13.85; F61 5.75 11.58 14.48; F63 3.87 9.46 16.15; H64 3.07 9.25 15.71", "saddle 2": "Zn37 1.91 8.17 11.95; S43 3.84 12.12 11.88; Zn49 4.34 10.99 13.80; Zn50 3.76 15.74 13.29; Zn53 -0.03 10.38 13.41; S56 5.69 9.11 13.49; S60 1.94 9.44 13.85; F61 6.07 11.66 14.57; F63 3.39 11.12 15.63; H64 2.70 10.51 15.32", "the path's end": "Zn37 1.88 8.14 11.90; S43 3.87 12.10 11.90; Zn49 4.65 11.57 14.06; Zn50 3.73 15.75 13.28; Zn53 -0.19 10.35 13.40; S56 5.53 9.32 13.51; S60 1.58 9.07 14.00; F61 6.44 11.80 14.74; F63 3.16 11.35 15.07; H64 2.44 10.12 14.30"}, "notes_on_the_results": {"doubts": ["The path's start lies 1.06 eV above the adsorbed complex. No path up to it was converged, so a higher saddle may lie there.", "By the path's start F61 has already moved by over 1 Å, with Zn51–F61 formed. No saddle was located for that, and one may lie higher."]}, "run_times": ["search for the lowest product with the learned potential PET-MAD and D3(BJ), 2 runs (62 to 64 atoms): 207 to 244 s each on 16 vCPUs (AMD EPYC).", "r²SCAN+rVV10 relaxation, with the learned potential PET-MAD choosing the steps, 10 runs (60 to 64 atoms): 49 to 398 s each on 16 vCPUs (AMD EPYC, Intel Xeon).", "r²SCAN+rVV10 single point, with a search for lower electronic states, 15 runs (60 to 64 atoms): 77 to 239 s each on 16 vCPUs (AMD EPYC, Intel Xeon, Intel Xeon 6975P-C).", "r²SCAN+rVV10 relaxation of a molecule in the DFT code, with the learned potential PET-MAD choosing the steps (2 atoms): 11 s on 8 vCPUs (AMD EPYC).", "r²SCAN+rVV10 single point of a molecule in the DFT code, with a search for lower electronic states (2 atoms): 17 s on 8 vCPUs (AMD EPYC).", "relaxations with the learned potential PET-MAD and D3(BJ) (62 atoms): 60 s on 8 vCPUs (Intel Xeon).", "search for the step's paths with the learned potential PET-MAD and D3(BJ) (64 atoms): 560 s on 16 vCPUs (Intel Xeon).", "starts for a second search with the learned potential PET-MAD and D3(BJ) (64 atoms): 151 s on 8 vCPUs (Intel Xeon).", "searches for saddles and their ends with a learned potential, and not DFT (64 atoms): 45 s on one shared H100.", "single points on a second search's paths with the learned potential PET-MAD and D3(BJ) (64 atoms): 40 s on 4 vCPUs (Intel Xeon).", "r²SCAN+rVV10 search for saddles and their ends in the DFT code, with the learned potential PET-MAD choosing the steps (64 atoms): 2,485 s on 16 vCPUs (AMD EPYC).", "rev-vdW-DF2 single point of a molecule in the DFT code, with a search for lower electronic states (2 atoms): 9 s on 8 vCPUs (AMD EPYC).", "RPBE single point of a molecule in the DFT code, with a search for lower electronic states (2 atoms): 6 s on 8 vCPUs (AMD EPYC).", "HSE06-D3(BJ) single point of a molecule in the DFT code, with a search for lower electronic states (2 atoms): 12 s on 8 vCPUs (AMD EPYC).", "ωB97M-V single point of a molecule in the DFT code, with a search for lower electronic states (2 atoms): 30 s on 8 vCPUs (AMD EPYC).", "rev-vdW-DF2 single point, with a search for lower electronic states (62 atoms): 81 s on 16 vCPUs (AMD EPYC).", "RPBE single point, with a search for lower electronic states (62 atoms): 53 s on 16 vCPUs (AMD EPYC).", "HSE06-D3(BJ) single point, with a search for lower electronic states (62 atoms): 787 s on 16 vCPUs (Intel Xeon).", "ωB97M-V single point, with a search for lower electronic states (62 atoms): 4,623 s on 16 vCPUs (Intel Xeon).", "rev-vdW-DF2 single points on 4 structures in the DFT code, with a search for lower electronic states (64 atoms): 550 s on 16 vCPUs (AMD EPYC 9755).", "RPBE single points on 4 structures in the DFT code, with a search for lower electronic states (64 atoms): 410 s on 16 vCPUs (AMD EPYC 9755).", "HSE06-D3(BJ) single points on 4 structures in the DFT code, with a search for lower electronic states (64 atoms): 79 s on one H100.", "ωB97M-V single points on 4 structures in the DFT code, with a search for lower electronic states (64 atoms): 207 s on one H100.", "r²SCAN+rVV10 force constants by finite differences in the DFT code, 5 runs (62 to 64 atoms): 441 to 1,571 s each on 16 vCPUs (AMD EPYC, AMD EPYC 9755, Intel Xeon).", "r²SCAN+rVV10 force constants by finite differences in the DFT code (2 atoms): 25 s on 8 vCPUs (AMD EPYC)."]}